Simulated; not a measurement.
{"formula": "PHF2", "space_group": "P2_12_12_1", "property": "effective masses", "method": {"name": "r²SCAN+rVV10 without spin–orbit coupling or phonons, as the bare bands' conductivity masses, averaged over each edge's carriers at 300 K", "program": "The DFT code and BoltzTraP2 26.3.1", "known_error": "We have no test on crystals of molecules, whose masses depend strongly on the functional, and whose real carriers often hop as small polarons."}, "notes": ["A carrier's mass is the harmonic mean over directions.", "The distance to the next band is the least at one k-point, among the states within 0.1 eV of the edge.", "Coordinates of k are in the reciprocal axes of the conventional cell.", "The remaining notes are on the crystal's structure and ground state.", "In a crystal of molecules, the gap in r²SCAN+rVV10 was typically 35 to 45% narrower than by G₀W₀ in our tests."], "structure": {"cell": {"a": 4.283, "b": 6.121, "c": 7.535}, "sites": [["P", "4a", 0.2134, 0.1007, 0.0725], ["H", "4a", 0.0052, 0.9485, -0.0053], ["F", "4a", 0.0438, 0.0767, 0.6484], ["F", "4a", 0.0328, 0.1343, 0.256]], "relaxed_in": "r²SCAN+rVV10", "starting_structure": "a calculated one from the Materials Project"}, "values": {"electron_mass_mₑ": 0.84, "electron_masses_by_direction_mₑ": {"along a": 0.38, "along b": 1.3, "along c": 6.1}, "electron_density_of_states_mass_mₑ": 2.4, "effective_density_of_conduction_states_at_300_K_per_cm3": 9.4e+19, "conduction_bottom_at": "zone-boundary point k = (0, 0.5, 0.5)", "distance_to_the_next_conduction_band_eV": 0.0, "hole_mass_mₑ": 1.3, "hole_masses_by_direction_mₑ": {"along a": 0.51, "along b": 6.7, "along c": 7.6}, "hole_density_of_states_mass_mₑ": 4.1, "effective_density_of_valence_states_at_300_K_per_cm3": 2.1e+20, "valence_top_at": "near k = (0, 0.3, 0)", "distance_to_the_next_valence_band_eV": 0.0}, "ground_state": {"method": "r²SCAN+rVV10", "program": "dft", "energy_above_hull_meV_per_atom": 186, "magnetic_order": "none"}, "notes_on_the_results": {"notes": ["Two bands meet at the conduction bottom, to within 5 meV."]}, "run_times": {"this_property": ["r²SCAN+rVV10 single point with band energies, 6 runs (16 atoms, 54 k-points): from 11 s (bands at 161 k-points) to 25 s (bands at 320 k-points) on 16 vCPUs, summing to 96 s.", "r²SCAN+rVV10 single point with band energies (16 atoms, 54 k-points, bands at 1 k-point): 8 s on 4 vCPUs (Intel Xeon).", "BoltzTraP2, band interpolation and Boltzmann transport (16 atoms, 4 bands, 696 irreducible k-points): 29 s on 4 vCPUs (AMD EPYC).", "Together these used 28 vCPU-minutes."]}}